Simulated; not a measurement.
{"formula": "PdSb", "space_group": "P6_3/mmc", "property": "electron–phonon coupling and superconductivity", "method": {"name": "Harmonic phonons and their coupling to the electrons by linear response in r²SCAN, without spin–orbit coupling, and then the isotropic Eliashberg equations, with an assumed μ* of 0.13, the conventional value (arXiv:cond-mat/9604124), which we take at the phonons' root mean square energy", "program": "dft", "known_error": "In our tests on 39 superconductors it gave 0.3 to 5.5 times the measured transition temperature, and typically 1.3 times, on 20 its λ was typically 1.5 times the value inferred from experiment, and a few metals that hardly superconduct, or don't, got transitions of up to 12 K."}, "notes": ["The mesh of phonons stands for a supercell 11 Å wide. The electrons' smearing of 0.4 eV, with which the phonons were calculated, can hide a weak charge-density wave. For the sums over the Fermi surface, the phonons and their coupling were interpolated onto a much denser mesh.", "Our own script gets the gap at 0 K, which is Δ and not 2Δ, from the isotropic transition by Mitrović's fit, the coherence length from that gap, and the penetration depth from λ and the plasma energy, as means over directions for a crystal without defects."], "caution": "Some of these results are doubtful; see the notes after them.", "structure": {"cell": {"a": 4.11, "c": 5.641}, "sites": [["Pd", "2a", 0, 0, 0], ["Sb", "2c", "1/3", "2/3", 0.25]], "relaxed_in": "r²SCAN", "starting_structure": "a measured one from the Crystallography Open Database"}, "values": {"electron_phonon_coupling_lambda": 0.54, "lambda_by_the_element_that_moves": {"Pd": 0.27, "Sb": 0.27}, "three_lowest_branches_share_of_lambda_percent": 57, "most_strongly_coupled_share_of_the_zone_that_gives_half_of_lambda_percent": 44, "superconducting_temperature_K": 0.96, "superconducting_temperature_at_other_mu_star_K": {"0.10": 1.5, "0.16": 0.54}, "superconducting_temperature_anisotropic_K": 1.2, "superconducting_temperature_by_mcmillans_formula_K": 1.1, "superconducting_temperature_by_allen_and_dynes_formula_K": 1.1, "superconducting_gap_meV": 0.15, "gap_spread_percent": 81, "london_penetration_depth_nm": 36, "coherence_length_nm": 870, "sommerfeld_coefficient_with_phonon_enhancement_mJ_per_K2_per_mol_of_formula_units": 3.1, "states_of_both_spins_at_fermi_level_per_eV_per_atom": 0.42, "plasma_energy_eV": 6.8, "root_mean_square_fermi_speed_1e6_m_per_s": 0.94, "coupling_weighted_logarithmic_mean_phonon_energy_meV": 9.1, "coupling_weighted_root_mean_square_phonon_energy_meV": 11, "lambda_times_mean_square_phonon_energy_meV2": 69, "phonon_energy_below_which_half_of_lambda_lies_meV": 8.1, "highest_phonon_energy_meV": 26}, "measured": ["Measured: superconducting temperature 1.5 K (B8_1)."], "ground_state": {"method": "r²SCAN", "program": "dft", "energy_above_hull_meV_per_atom": 0, "magnetic_order": "none"}, "notes_on_the_results": {"notes": ["The anisotropic transition temperature is from equations that let the gap vary over the Fermi surface, and follow the density of states away from the Fermi level. At a quarter of that temperature, the middle 90% of the states at the Fermi level have gaps of 0.09 to 0.22 meV, a spread of 81% of their mean.", "With an eighth of the points on the mesh for the Fermi surface, λ comes out within 1%, and the transition within 0.1 K. The full mesh's density of states is within 3% of the converged one. The phonons' own mesh wasn't refined. At q = (0.5, 0, 0) and q = (0.5, 0, 0.5) in the reciprocal axes of the cell that is given, where a distortion would double the primitive cell, the phonons are merely interpolated, so an instability there could be missed."]}, "run_times": {"this_property": ["r²SCAN single point (4 atoms, 144 k-points): 7 s on 4 vCPUs (Intel Xeon Platinum 8124M).", "r²SCAN relaxation, 2 runs (4 atoms): 7 s (567 k-points, 3 steps) and 25 s (3,072 k-points, 2 steps) on 4 vCPUs (Intel Xeon).", "r²SCAN DFPT electron–phonon coupling with its ground state, Boltzmann resistivity and Eliashberg equations (4 atoms, 486 k-points, 18-point q-mesh, 9,216-point fine k- and q-mesh): 12 min on 16 vCPUs (Intel Xeon).", "Together these used 3.2 vCPU-hours."]}}